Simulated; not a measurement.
{"defect": "a vacancy of O", "place": "1.5 Å into the amorphous SiO₂ from interface 2, amorphous La₂O₃ over amorphous SiO₂", "stack": "amorphous La₂O₃ on amorphous SiO₂", "series": ["the O vacancy in a stack of amorphous La₂O₃ on amorphous SiO₂, by its depth at interface 2, amorphous La₂O₃ over amorphous SiO₂"], "model": "The clean cell has 195 atoms and is 11.0 × 11.0 Å in the plane. It repeats 13 Å of amorphous La₂O₃ and 13 Å of amorphous SiO₂, with no vacuum. The periodic stack has 13 Å of amorphous La₂O₃ and 13 Å of amorphous SiO₂, with two abrupt interfaces and no hydrogen. Both glasses were melted and quenched together, with walls to keep their cations from mixing, on the learned potential NEP89, and then annealed on the learned potential PET-MAD, while a restraint kept the layers from polarising along the normal. This one was chosen from 8 that r²SCAN relaxed, by their energies, gaps, built-in fields and odd coordinations. r²SCAN aged it by keeping whichever of 280 local disturbances lowered it, and relaxed its atoms and its period at a fixed area. It is one model of many possible local structures.", "method": "Plane-wave PAW DFT in our DFT code, with waves that fade out about a cutoff of 510 eV and end at 561, the one k-point (¼, ¼, ¼) and 0.01 eV of Gaussian smearing. The meta-GGA r²SCAN and the screened hybrid HSE06 each relaxed all the atoms, at a fixed lattice. The learned potential PET-MAD, which knows no charge, relaxed 48 starts near this site and proposed 19 forms. Rough neutral single points, and then the relaxed states' orbitals, suggested which charges could be stable with the Fermi level between about -1.6 and 5.3 eV on HSE06's scale below. No charge past ±4 was tried, nor past ±2 in a cell that differs from the clean one only by an O atom or an added H. r²SCAN relaxed the likeliest forms, and some that were built by rule, with the charge +2, +1 or 0. In each charge that it held, it also relaxed any new form among the lowest two that another learned potential found from those forms and 32 or more distortions. That search had two rounds, whose starts and forms are counted together, repeats included. The second had more and other distortions, and handed up to twice as many forms to r²SCAN. HSE06 relaxed the lowest of them and further starts, with the charge +2, +1 or 0. Each charge's lowest state was then solved again, in every functional, with a free spin and a search for lower electronic states. A charge counts only if it stays at the defect. Its periodic images are removed by this study's own solution of Komsa and Pasquarello's model, with a Gaussian charge and a fitted dipole between layers of calculated permittivity, lined up at the far atoms. As a check, HSE06 relaxed each state again in a cell of twice the area, without that search. A layer's band edges are calculated apart, in the same functional on a k-mesh, and lined up by the potential at its inner atoms. They are the bulk material's, and lack a thin layer's confinement, though a monolayer's are those of the lone sheet. A crystal's have r²SCAN's shift from spin–orbit coupling, which nothing else has, and a glass's lie in the tails of its bands. No energy has vibrations or temperature.", "known_errors": "Against 10 measured levels of dangling bonds at Si and SiC under SiO₂, HSE06 was 0.58 eV off on average (28% of the gap). That failed our check, as it did no better between like cases than predicting no change. On Si its +1/0 levels were on average 0.31 eV too low (28%), and its 0/−1 levels 0.13 eV too high (12%). On SiC those of a C adatom over a second-layer C, which may not be the measured centre, were 2.01 eV too high (62%). Against 46 measured levels of main-group defects in bulk crystals, placed in the middle of such stacks' channels, HSE06 gave a value for 43, and was 0.13 eV off on average (7% of the gap). That missed our marks, but beat predicting no change between like cases. Against 24 measured levels of transition metals placed likewise, HSE06 was 0.18 eV off on average (13% of the gap). That passed our check. Against 9 measured levels in insulators, which are less surely assigned, HSE06 gave a value for 7, and was 0.54 eV off on average (8% of the insulator's calculated gap), mostly too low. That missed our marks, but beat predicting no change between like cases. Against 36 measured valence offsets at insulators, HSE06 was 0.73 eV off on average (36% of their size), mostly too low. That missed our marks, but beat predicting no change between like cases. HSE06's isotropic hyperfine couplings were a median of 22% from 9 measured ones. That missed our marks, but beat predicting no change between like cases. A 4×4 k-mesh moved r²SCAN's formation energies of seven defects by up to 0.03 eV (about 1%) in a stack on Si that is 12 Å wide, and a Si vacancy's by 0.18 eV (about 5%) in one of 11 Å. The search for forms had one round unless the method says two, and it can miss a lower one, above all in a glass. After one round, a harder search put some charge over 0.1 eV lower in r²SCAN in 18 of 70 random defects, by 0.55 eV on average (19% of those formation energies) and up to 1.3. After two, a third round did so in 8 of 50 others, by 0.47 eV on average (23% of those formation energies) and up to 1.0. A state with fewer than two unpaired electrons had our DFT code's light search for lower electronic states, and its standard one lowered none of 180 such states. In 139 defects, VASP's r²SCAN levels on the same structures differed by 0.02 eV on average (0.8% of the first layer's HSE06 gap).", "notes": ["In HSE06 these atoms have left their sites in the clean stack, by up to 1.6 Å: in charge +2, +1 and 0, O87. The energies and levels of such a charge include that rearrangement.", "In charge +1 the atoms ended in different forms in HSE06 and r²SCAN, so part of their difference is one of structure.", "In HSE06's charge +2, +1 and 0 the stack has rebonded well beyond the defect, and an atom over 5 Å away has moved by over 1 Å. Its energy and levels include that rearrangement.", "In HSE06's charge +2, +1 and 0 the atoms that have moved or rebonded reach nearly or right across the cell, so that form may need its own periodic images. A cell of twice the area gave no check of it.", "The defect may have further levels in its own layer's wider gap, since a charge whose orbital lies in the bands of amorphous La₂O₃ can't be kept on it here."], "conventions": "Edges, levels and orbitals count from each functional's own valence edge of amorphous La₂O₃, where that layer comes nearest to the defect. A formation energy has the Fermi level there, and exchanges atoms with O₂ molecules. Atoms keep their numbers in the clean stack. The near atoms' places count from the defect's centre, with z across the layers. Each is at its periodic image nearest that, so a bond may cross the cell's edge. An IAO charge is an atom's charge in our DFT code's intrinsic atomic orbitals. A distortion includes any shift of whole layers against each other, which so small a cell can exaggerate.", "the_site_in_the_clean_stack_in_HSE06": {"atoms": [{"atom": "O40", "bonds_angstrom": ["Si 1.629", "Si 1.662", "La 3.062"], "bond_angles_degrees": [83.0, 87.5, 131.3], "iao_charge": -0.9}], "distances_between_its_neighbours_angstrom": [3.0, 3.3, 3.4]}, "band_edges_eV": {"HSE06": {"amorphous La₂O₃": {"valence": 0.0, "conduction": 4.72}, "amorphous SiO₂": {"valence": -2.18, "conduction": 5.29}}, "HISS": {"amorphous La₂O₃": {"valence": 0.0, "conduction": 5.35}, "amorphous SiO₂": {"valence": -2.47, "conduction": 6.07}}, "TASK": {"amorphous La₂O₃": {"valence": 0.0, "conduction": 4.85}, "amorphous SiO₂": {"valence": -2.25, "conduction": 6.25}}, "r²SCAN": {"amorphous La₂O₃": {"valence": 0.0, "conduction": 3.73}, "amorphous SiO₂": {"valence": -2.04, "conduction": 4.32}}}, "lowest held charges as the Fermi level rises through the gap of amorphous La₂O₃": {"HSE06": ["+2", "+1", "0"], "HISS": ["+2", "+1", "0"], "TASK": ["+2", "+1", "0"], "r²SCAN": ["+2", "+1", "0"]}, "charge_transition_levels": [{"charges": "+2/+1", "eV": {"HSE06": 2.42, "HISS": 2.82, "TASK": 1.98, "r²SCAN": 1.58}, "against amorphous La₂O₃": {"in the gap": ["HSE06", "HISS", "TASK", "r²SCAN"]}, "in_HSE06": {"both_charges_can_be_the_lowest": true, "mass_weighted_distortion_angstrom_root_u": 10.2, "note": "The two charges differ in their bonds, so the distortion and any relaxation energy include that rebonding, which may have a barrier.", "from the edges of amorphous La₂O₃, eV": {"over_valence": 2.42, "under_conduction": 2.31}, "from the edges of amorphous SiO₂, eV": {"over_valence": 4.6, "under_conduction": 2.87}, "at the fixed atoms of charge +1": {"vertical_level_eV": -0.17, "relaxation_energy_eV": 2.58}}}, {"charges": "+1/0", "eV": {"HSE06": 2.62, "HISS": 3.18, "TASK": 2.32, "r²SCAN": 2.0}, "against amorphous La₂O₃": {"in the gap": ["HSE06", "HISS", "TASK", "r²SCAN"]}, "in_HSE06": {"both_charges_can_be_the_lowest": true, "mass_weighted_distortion_angstrom_root_u": 4.5, "from the edges of amorphous La₂O₃, eV": {"over_valence": 2.62, "under_conduction": 2.11}, "from the edges of amorphous SiO₂, eV": {"over_valence": 4.8, "under_conduction": 2.67}, "at the fixed atoms of charge +1": {"vertical_level_eV": 4.22, "relaxation_energy_eV": 1.6}, "at the fixed atoms of charge 0": {"vertical_level_eV": 1.05, "relaxation_energy_eV": 1.57}}}], "U = E(q+1) + E(q−1) − 2E(q), in eV, by q": {"+1": {"HSE06": 0.2, "HISS": 0.36, "TASK": 0.35, "r²SCAN": 0.42}}, "charge_states": [{"charge": "+2", "formation_energy_eV": {"r²SCAN": 1.78}, "in_HSE06": {"net_spin_moment_mu_B": 0, "atoms": [{"atom": "Si92", "bonds_angstrom": {"O52": 1.566, "O50": 1.574, "O67": 1.639, "O143": 1.797}, "bond_angles_degrees": [85.6, 107.7, 111.0, 114.1, 115.4, 118.6], "iao_charge": 1.78, "iao_charge_in_the_clean_stack": 1.77}, {"atom": "Si122", "bonds_angstrom": {"O170": 1.602, "O191": 1.623, "O137": 1.629, "O189": 1.629}, "bond_angles_degrees": [105.0, 108.6, 108.7, 109.2, 111.1, 114.1], "iao_charge": 1.68, "iao_charge_in_the_clean_stack": 1.7}, {"atom": "La26", "bonds_angstrom": {"O128": 2.219, "O176": 2.375, "O154": 2.484, "O189": 2.496, "O52": 2.681, "O193": 2.713}, "iao_charge": 1.29, "iao_charge_in_the_clean_stack": 1.19}, {"atom": "La6", "bonds_angstrom": {"O188": 2.216, "O53": 2.386, "O39": 2.405, "O76": 2.469, "O154": 2.641, "O138": 3.123}, "iao_charge": 1.26, "iao_charge_in_the_clean_stack": 1.23}, {"atom": "O137", "bonds_angstrom": {"Si122": 1.629, "La29": 2.559, "La22": 2.699}, "bond_angles_degrees": [91.5, 92.4, 95.7], "iao_charge": -0.91, "iao_charge_in_the_clean_stack": -0.79}, {"atom": "La8", "bonds_angstrom": {"O153": 2.28, "O132": 2.314, "O178": 2.344, "O66": 2.441, "O81": 2.543}, "iao_charge": 1.09, "iao_charge_in_the_clean_stack": 1.1}, {"atom": "O56", "bonds_angstrom": {"La10": 2.29, "La22": 2.291, "La30": 2.348}, "bond_angles_degrees": [102.5, 110.0, 144.0], "iao_charge": -0.69, "iao_charge_in_the_clean_stack": -0.73}, {"atom": "O168", "bonds_angstrom": {"La12": 2.367, "La3": 2.485, "La11": 2.623, "La19": 2.664}, "bond_angles_degrees": [89.7, 94.2, 98.6, 105.2, 121.3, 139.3], "iao_charge": -0.77, "iao_charge_in_the_clean_stack": -0.77}], "distances_across_the_defect_angstrom": {"Si122–La26": 3.56, "Si92–La26": 3.78, "Si92–Si122": 4.73}, "new_bonds_angstrom": {"La8–O81": 2.54, "La16–O39": 2.77, "La18–O195": 2.58, "La19–O168": 2.66, "La29–O87": 2.52, "La32–O86": 2.6, "La32–O194": 2.71, "La34–O62": 2.57, "Si92–O143": 1.8, "Si122–O137": 1.63}, "broken_bonds_angstrom": {"La6–O137": 3.26, "La8–O56": 3.28, "La8–O168": 3.4, "La8–O195": 4.42, "La10–O195": 4.81, "La16–O87": 4.69, "La16–O137": 3.7, "La20–O178": 3.45, "La23–O81": 3.27, "La26–O39": 3.69, "La30–O51": 3.22, "La32–O188": 3.51}, "largest_move_of_a_host_atom_angstrom": {"within 5 Å": 1.31, "beyond": 1.49}, "included_correction_for_periodic_images_eV": 0.2, "near_atoms_angstrom": {"O189": [0.86, -0.47, 2.3], "Si92": [-1.92, 1.19, -1.18], "O191": [0.49, -2.43, 0.67], "O67": [-0.55, 1.75, -1.89], "O52": [-2.16, 1.52, 0.33], "Si122": [-0.09, -1.77, 2.03], "La26": [-0.19, 1.79, 2.13], "O170": [-1.61, -1.28, 1.92], "O50": [-2.33, -0.26, -1.63], "Si104": [-0.09, -3.16, -0.62], "O59": [-1.64, -2.69, -0.8], "O68": [0.7, -2.79, -1.95], "O57": [3.11, -1.63, -0.05], "Si118": [-2.46, -1.85, -1.9], "O176": [2.17, 2.03, 2.25], "La30": [3.27, -0.35, 1.86], "O174": [3.57, 1.91, 0.11], "O154": [0.09, 3.95, 0.95], "O143": [-2.77, 2.44, -2.15], "O137": [0.06, -2.79, 3.29], "O128": [-0.28, 1.37, 4.31], "O138": [-0.01, -4.73, -0.23], "O193": [-2.58, 2.74, 2.99], "La22": [1.0, -0.82, 4.87], "O53": [3.18, -3.69, 1.63], "O56": [3.17, -0.51, 4.2], "La29": [-2.33, -2.5, 4.14], "O188": [3.26, 4.32, 1.35], "La6": [1.69, -5.43, 2.29], "O39": [0.45, 4.77, 4.2], "O132": [1.44, 0.84, 6.51], "La10": [5.35, -0.87, 4.77], "O76": [3.43, -5.25, 4.03], "O66": [3.11, 3.29, 6.24], "O81": [-5.26, 1.5, 5.6], "La11": [-0.3, 0.24, 7.98], "La8": [3.69, 1.05, 7.04], "O178": [4.65, -1.08, 7.12], "La3": [3.34, -2.28, 8.44], "O168": [1.79, -0.56, 9.34], "O153": [3.84, 2.05, 9.08], "La19": [1.89, 1.81, 10.56], "La12": [0.53, -1.95, 10.79]}}, "higher_forms_without_the_electronic_search": {"r²SCAN": [{"eV_higher": 0.41, "net_spin_moment_mu_B": 0, "new_bonds_angstrom": {"La6–O176": 2.83, "La32–O86": 3.09, "Si92–O143": 1.82, "Si122–O137": 1.65}, "broken_bonds_angstrom": {"La6–O137": 3.51, "La16–O137": 3.76, "La21–O50": 3.87}}]}}, {"charge": "+1", "formation_energy_eV": {"HSE06": 2.45, "HISS": 2.24, "r²SCAN": 3.36}, "in_HSE06": {"net_spin_moment_mu_B": 1, "atoms": [{"atom": "Si92", "bonds_angstrom": {"O52": 1.605, "O67": 1.634, "O50": 1.637}, "bond_angles_degrees": [105.8, 109.8, 115.7], "iao_charge": 1.36, "iao_charge_in_the_clean_stack": 1.77}, {"atom": "Si122", "bonds_angstrom": {"O170": 1.603, "O191": 1.621, "O189": 1.632, "O137": 1.634}, "bond_angles_degrees": [107.3, 108.5, 109.0, 109.2, 109.5, 113.1], "iao_charge": 1.68, "iao_charge_in_the_clean_stack": 1.7}, {"atom": "La26", "bonds_angstrom": {"O128": 2.245, "O176": 2.393, "O154": 2.443, "O189": 2.53, "O52": 2.547, "O193": 2.755}, "iao_charge": 1.22, "iao_charge_in_the_clean_stack": 1.19}, {"atom": "La6", "bonds_angstrom": {"O188": 2.227, "O53": 2.366, "O39": 2.421, "O76": 2.502, "O154": 2.525, "O138": 3.149}, "iao_charge": 1.25, "iao_charge_in_the_clean_stack": 1.23}, {"atom": "O137", "bonds_angstrom": {"Si122": 1.634, "La29": 2.534, "La22": 2.641}, "bond_angles_degrees": [93.5, 94.5, 95.6], "iao_charge": -0.9, "iao_charge_in_the_clean_stack": -0.79}, {"atom": "La8", "bonds_angstrom": {"O153": 2.288, "O132": 2.312, "O178": 2.357, "O66": 2.414, "O81": 2.528}, "iao_charge": 1.08, "iao_charge_in_the_clean_stack": 1.1}, {"atom": "O56", "bonds_angstrom": {"La10": 2.284, "La22": 2.291, "La30": 2.376}, "bond_angles_degrees": [101.2, 109.7, 144.6], "iao_charge": -0.69, "iao_charge_in_the_clean_stack": -0.73}, {"atom": "O168", "bonds_angstrom": {"La12": 2.348, "La3": 2.502, "La19": 2.613, "La11": 2.654}, "bond_angles_degrees": [90.0, 94.2, 99.8, 106.7, 119.1, 138.9], "iao_charge": -0.77, "iao_charge_in_the_clean_stack": -0.77}], "distances_across_the_defect_angstrom": {"Si92–La26": 3.31, "Si122–La26": 3.61, "Si92–Si122": 3.94}, "new_bonds_angstrom": {"La8–O81": 2.53, "La16–O39": 2.68, "La18–O195": 2.63, "La19–O168": 2.61, "La29–O87": 2.52, "La32–O86": 2.62, "La32–O194": 2.72, "La34–O62": 2.57, "Si122–O137": 1.63}, "broken_bonds_angstrom": {"La6–O137": 3.34, "La8–O56": 3.21, "La8–O168": 3.49, "La8–O195": 4.41, "La10–O195": 4.82, "La16–O87": 4.69, "La16–O137": 3.63, "La19–O177": 3.21, "La20–O178": 3.37, "La23–O81": 3.2, "La26–O39": 3.7, "La30–O51": 3.21, "La32–O188": 3.39}, "largest_move_of_a_host_atom_angstrom": {"within 5 Å": 1.25, "beyond": 1.47}, "hirshfeld_spins": {"Si92": 0.59, "O52": 0.09}, "hyperfine_couplings_MHz": [{"atom": "Si92", "isotope": "Si-29", "isotropic": -843.0, "principal_values": [-950.6, -789.5, -788.8]}, {"atom": "O67", "isotope": "O-17", "isotropic": -82.5, "principal_values": [-100.2, -74.0, -73.2]}, {"atom": "O52", "isotope": "O-17", "isotropic": -46.9, "principal_values": [-78.7, -31.6, -30.4]}, {"atom": "O50", "isotope": "O-17", "isotropic": -47.9, "principal_values": [-67.6, -38.4, -37.7]}], "localised_orbitals": [{"eV": 0.54, "spin": "up", "filling": 1.0, "share_on_the_near_atoms": 0.94, "largest_shares": {"Si92": 0.56, "O52": 0.12}}, {"eV": 3.62, "spin": "down", "filling": 0.0, "share_on_the_near_atoms": 0.91, "largest_shares": {"Si92": 0.51, "O52": 0.1}}], "included_correction_for_periodic_images_eV": -0.01, "near_atoms_angstrom": {"Si92": [-1.24, 0.69, -0.74], "O189": [0.93, -0.53, 2.27], "O52": [-1.9, 1.62, 0.39], "O50": [-2.31, -0.52, -1.01], "Si122": [-0.04, -1.82, 2.04], "O67": [-0.89, 1.44, -2.15], "O191": [0.46, -2.64, 0.73], "La26": [-0.08, 1.79, 2.16], "O170": [-1.57, -1.34, 1.93], "O68": [0.73, -2.7, -1.88], "Si104": [-0.04, -3.32, -0.63], "O57": [3.12, -1.65, -0.02], "O59": [-1.62, -3.06, -0.87], "Si118": [-2.43, -1.96, -1.73], "La30": [3.33, -0.34, 1.85], "O176": [2.29, 2.09, 2.38], "O174": [3.57, 1.88, 0.18], "O154": [0.19, 3.96, 1.06], "O137": [0.11, -2.79, 3.35], "O128": [-0.22, 1.32, 4.35], "O193": [-2.52, 2.73, 3.01], "O138": [0.19, -4.89, -0.38], "La22": [1.05, -0.84, 4.87], "O53": [3.19, -3.71, 1.66], "O56": [3.22, -0.49, 4.22], "La29": [-2.29, -2.5, 4.14], "O188": [3.42, 4.32, 1.4], "La6": [1.76, -5.49, 2.29], "O39": [0.53, 4.78, 4.24], "O132": [1.51, 0.81, 6.53], "La10": [5.41, -0.89, 4.74], "O76": [3.52, -5.26, 4.06], "O66": [3.17, 3.24, 6.19], "O81": [-5.18, 1.5, 5.59], "La11": [-0.3, 0.22, 7.94], "La8": [3.76, 1.04, 6.99], "O178": [4.73, -1.1, 7.11], "La3": [3.34, -2.29, 8.39], "O168": [1.79, 9.36], "O153": [3.86, 2.03, 9.05], "La19": [1.9, 1.76, 10.51], "La12": [0.51, -1.96, 10.77]}}, "higher_forms_without_the_electronic_search": {"r²SCAN": [{"eV_higher": 0.46, "net_spin_moment_mu_B": 1, "new_bonds_angstrom": {"La6–O138": 2.94, "La8–O81": 2.57, "La16–O39": 2.64, "La18–O195": 2.63, "La29–O87": 2.5, "La32–O86": 2.63, "La32–O194": 2.76, "Si122–O137": 1.64}, "broken_bonds_angstrom": {"La6–O137": 3.15, "La8–O56": 3.23, "La8–O168": 3.45, "La8–O195": 4.38, "La16–O87": 4.74, "La16–O137": 3.46, "La20–O73": 3.49, "La20–O178": 3.16, "La26–O39": 3.87, "La32–O188": 3.29}}, {"eV_higher": 2.63, "net_spin_moment_mu_B": 1}, {"eV_higher": 3.3, "net_spin_moment_mu_B": 1, "new_bonds_angstrom": {"La26–O170": 2.92, "Si92–O143": 1.82}, "broken_bonds_angstrom": {"La21–O50": 3.72, "La29–O170": 3.61}}]}}, {"charge": "0", "formation_energy_eV": {"HSE06": 5.07, "HISS": 5.42, "r²SCAN": 5.35}, "in_HSE06": {"net_spin_moment_mu_B": 0, "atoms": [{"atom": "Si92", "bonds_angstrom": {"O52": 1.688, "O67": 1.698, "O50": 1.729}, "bond_angles_degrees": [95.5, 99.9, 108.2], "iao_charge": 0.96, "iao_charge_in_the_clean_stack": 1.77}, {"atom": "Si122", "bonds_angstrom": {"O170": 1.604, "O191": 1.623, "O189": 1.628, "O137": 1.641}, "bond_angles_degrees": [106.3, 107.3, 107.6, 110.0, 111.4, 113.8], "iao_charge": 1.68, "iao_charge_in_the_clean_stack": 1.7}, {"atom": "La26", "bonds_angstrom": {"O128": 2.317, "O176": 2.397, "O154": 2.455, "O52": 2.547, "O189": 2.595, "O193": 2.958}, "iao_charge": 1.13, "iao_charge_in_the_clean_stack": 1.19}, {"atom": "La6", "bonds_angstrom": {"O188": 2.221, "O53": 2.37, "O39": 2.413, "O154": 2.528, "O76": 2.556, "O138": 3.147}, "iao_charge": 1.26, "iao_charge_in_the_clean_stack": 1.23}, {"atom": "O137", "bonds_angstrom": {"Si122": 1.641, "La29": 2.559, "La22": 2.67}, "bond_angles_degrees": [91.2, 93.3, 94.0], "iao_charge": -0.91, "iao_charge_in_the_clean_stack": -0.79}, {"atom": "La8", "bonds_angstrom": {"O153": 2.302, "O132": 2.318, "O178": 2.374, "O66": 2.398, "O81": 2.512, "O56": 3.076}, "iao_charge": 1.07, "iao_charge_in_the_clean_stack": 1.1}, {"atom": "O168", "bonds_angstrom": {"La12": 2.336, "La3": 2.518, "La19": 2.554, "La11": 2.697}, "bond_angles_degrees": [90.2, 94.1, 100.7, 108.0, 117.4, 138.4], "iao_charge": -0.77, "iao_charge_in_the_clean_stack": -0.77}, {"atom": "O195", "bonds_angstrom": {"La16": 2.32, "La22": 2.501, "La3": 2.653, "La18": 2.668}, "bond_angles_degrees": [97.1, 101.3, 107.8, 112.9, 117.2, 118.9], "iao_charge": -0.78, "iao_charge_in_the_clean_stack": -0.72}], "distances_across_the_defect_angstrom": {"Si92–La26": 2.98, "Si122–La26": 3.6, "Si92–Si122": 3.85}, "new_bonds_angstrom": {"La8–O81": 2.51, "La16–O39": 2.62, "La18–O195": 2.67, "La19–O168": 2.55, "La21–O50": 2.74, "La29–O87": 2.5, "La32–O86": 2.59, "La32–O194": 2.72, "La34–O62": 2.57, "Si122–O137": 1.64}, "broken_bonds_angstrom": {"La6–O137": 3.22, "La8–O168": 3.56, "La8–O195": 4.38, "La10–O195": 4.83, "La16–O87": 4.73, "La16–O137": 3.5, "La19–O177": 3.28, "La20–O178": 3.27, "La26–O39": 3.89, "La30–O51": 3.18, "La32–O188": 3.44}, "largest_move_of_a_host_atom_angstrom": {"within 5 Å": 1.15, "beyond": 1.53}, "localised_orbitals": [{"eV": 1.88, "spin": "both", "filling": 1.0, "share_on_the_near_atoms": 0.94, "largest_shares": {"Si92": 0.57, "O52": 0.1}}], "included_correction_for_periodic_images_eV": -0.02, "near_atoms_angstrom": {"Si92": [-1.08, 0.66, -0.57], "O50": [-2.32, -0.51, -0.86], "O189": [1.02, -0.63, 2.33], "O52": [-2.03, 1.65, 0.42], "La26": [-0.06, 1.71, 2.03], "O67": [-1.0, 1.38, -2.11], "Si122": [0.02, -1.9, 2.08], "O170": [-1.5, -1.39, 2.02], "O191": [0.48, -2.76, 0.79], "O68": [0.76, -2.7, -1.83], "Si104": [-3.34, -0.61], "Si118": [-2.4, -1.89, -1.67], "O57": [3.12, -1.63, -0.02], "O59": [-1.61, -3.05, -0.87], "La30": [3.38, -0.34, 1.86], "O176": [2.29, 2.05, 2.37], "O174": [3.56, 1.91, 0.18], "O154": [0.18, 3.96, 1.09], "O137": [0.16, -2.86, 3.4], "O128": [-0.21, 1.3, 4.3], "O193": [-2.61, 2.79, 3.07], "O138": [0.18, -4.93, -0.43], "La22": [1.09, -0.83, 4.86], "O53": [3.22, -3.69, 1.66], "La29": [-2.25, -2.5, 4.15], "O56": [3.28, -0.44, 4.29], "O188": [3.38, 4.32, 1.44], "La6": [1.73, -5.43, 2.27], "O39": [0.56, 4.84, 4.24], "O132": [1.52, 0.83, 6.53], "O195": [1.36, -2.59, 6.62], "O76": [3.54, -5.21, 4.06], "O66": [3.2, 3.23, 6.13], "La16": [2.04, -4.63, 5.76], "O81": [-5.14, 1.54, 5.59], "La11": [-0.32, 0.21, 7.9], "La8": [3.79, 1.05, 6.93], "La18": [-1.07, -3.2, 7.55], "O178": [4.81, -1.09, 7.14], "La3": [3.35, -2.28, 8.35], "O168": [1.79, -0.59, 9.38], "O153": [3.87, 2.03, 9.01], "La19": [1.92, 1.72, 10.47], "La12": [0.51, -1.97, 10.76]}}, "higher_forms_without_the_electronic_search": {"r²SCAN": [{"eV_higher": 0.46, "net_spin_moment_mu_B": 0, "new_bonds_angstrom": {"Si92–Si122": 2.46}}, {"eV_higher": 0.83, "net_spin_moment_mu_B": 0, "new_bonds_angstrom": {"La8–O81": 2.53, "La16–O39": 2.65, "La18–O195": 2.65, "La29–O87": 2.48, "La32–O86": 2.63, "La32–O194": 2.71, "Si122–O137": 1.65}, "broken_bonds_angstrom": {"La8–O168": 3.55, "La8–O195": 4.39, "La16–O87": 4.77, "La16–O137": 3.36, "La20–O73": 3.49, "La26–O39": 3.74}}]}}], "to_add_to_HSE06's_formation_energies_eV": {"with O from amorphous SiO₂ that is in equilibrium with the element Si": -4.29}, "agreement_of_the_functionals": {"formation_energies_of_one_sign": "2 of 3"}, "run_times": ["r²SCAN relaxation in our DFT code, 23 runs (194 to 195 atoms): 94 to 871 s each on 16 vCPUs (AMD EPYC, AMD EPYC 9755, Intel Xeon).", "search of the defect's forms with the learned potential PET-MAD, 2 runs (194 atoms): 145 to 186 s each on 16 vCPUs (AMD EPYC).", "r²SCAN single point with a search for lower states in our DFT code, 4 runs (194 to 195 atoms): 114 to 459 s each on 16 vCPUs (AMD EPYC, Intel Xeon).", "r²SCAN rough single points on the proposed forms in our DFT code, 4 runs (194 atoms): 35 to 174 s each on 16 vCPUs (AMD EPYC, Intel Xeon).", "relaxations with a learned potential, and not DFT, 6 runs (194 atoms): 8 to 20 s each on one shared H100.", "HSE06 relaxation in our DFT code, 4 runs (194 to 195 atoms): 438 to 3,649 s each on 16 vCPUs (AMD EPYC, Intel Xeon).", "HSE06 single point with a search for lower states in our DFT code (195 atoms): 28 s on one H200.", "HSE06 single point with a search for lower states in our DFT code, 3 runs (194 atoms): 30 to 40 s each on one H100.", "HISS single point with a search for lower states in our DFT code (194 atoms): 43 s on one H100.", "HISS single point with a search for lower states in our DFT code (195 atoms): 43 s on one H200.", "HISS single point with a search for lower states in our DFT code, 2 runs (194 atoms): 1,135 to 1,258 s each on 32 vCPUs (AMD EPYC 9755, Intel Xeon).", "TASK single point with a search for lower states in our DFT code, 4 runs (194 to 195 atoms): 116 to 603 s each on 16 vCPUs (AMD EPYC, Intel Xeon).", "HSE06 single point with a search for lower states in our DFT code, 3 runs (194 atoms): 716 to 5,115 s each on 32 vCPUs (AMD EPYC, AMD EPYC 9755, Intel Xeon).", "HSE06 relaxation in our DFT code, 4 runs (389 to 390 atoms): 36 to 122 s each on one H100."]}